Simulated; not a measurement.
{"formula": "BaCaMnS3", "space_group": "Cmcm", "property": "refractive index and optical absorption", "method": {"name": "r²SCAN+rVV10 by independent particles, moved to HSE06's gap, without excitons, local fields, phonons or spin–orbit coupling", "program": "dft", "known_error": "We have no test on magnets, and in our tests on 54 other crystals with direct gaps over 1.2 eV, it missed the refractive index measured below the gap by 3% on average."}, "notes": ["In a magnet one shift for all transitions is crude, and those within an ion's own shell, which colour many such crystals, are missing.", "The onsets share the error of HSE06's gap. In our tests on eight chalcogenides of divalent manganese, HSE06 missed the measured gap by 0.3 eV on average, and was about 1 eV too narrow in the one oxide.", "The remaining notes are on the crystal's structure and ground state.", "Without a U, the gap in r²SCAN+rVV10 of a compound with moments on an open d shell can be several times too narrow.", "r²SCAN+rVV10 can choose the wrong magnetic order, or give one to a crystal that really has none."], "caution": "Some of these results are doubtful; see the notes after them.", "values": {"refractive_index_at_long_wavelengths": 2.22, "electronic_permittivity": 4.92, "refractive_index_at_589_nm": 2.32, "refractive_index_at_589_nm_by_polarisation": {"along a": 2.35, "along b": 2.28, "along c": 2.33}, "birefringence_at_long_wavelengths": 0.05, "birefringence_at_589_nm": 0.068, "abbe_number": 15, "onset_of_direct_absorption_at_1_per_μm_eV": 3.39, "onset_above_band_gap_eV": 0.59, "onset_of_direct_absorption_at_10_per_μm_eV": 3.66, "direct_absorption_at_589_nm_per_μm": 0, "efficiency_of_an_ideal_solar_cell_0.5_μm_thick_by_direct_absorption_percent": 1.8}, "structure": {"cell": {"a": 4.116, "b": 13.625, "c": 10.521}, "sites": [["Ba", "4c", 0, 0.2537, 0.25], ["Ca", "4a", 0, 0, 0], ["Mn", "4c", 0, 0.5309, 0.25], ["S", "4c", 0, 0.9342, 0.25], ["S", "8f", 0, 0.3661, 0.5704]], "relaxed_in": "r²SCAN+rVV10", "starting_structure": "a calculated one from the Open Quantum Materials Database"}, "ground_state": {"method": "r²SCAN+rVV10", "program": "dft", "energy_above_hull_meV_per_atom": 40, "magnetic_order": "antiferromagnetic"}, "notes_on_the_results": {"notes": ["Every transition is moved up by 0.94 eV, which makes the least direct gap 2.80 eV, as in HSE06. That is also its band gap.", "The transition across r²SCAN+rVV10's least direct gap is forbidden or nearly so: its Kane energy 2|p|²/m is under 0.01 eV. The first transition at that point whose mean Kane energy is 1 eV or more lies 1.42 eV higher.", "Direct absorption that is under 1 per μm, but can still matter in a thick piece, begins at the least direct gap of 2.80 eV.", "Some polarisation reaches 1 per μm at 3.27 eV, and at 3.45 eV all of them do, a spread of 0.17 eV. By axis, it is first reached at 3.44 eV along a, 3.41 eV along b and 3.27 eV along c.", "Up to 10 eV, the mean ε₂, smoothed, has peaks of 6.3 at 5.9 eV and 6.7 at 7.7 eV.", "Sunlight (AM1.5G) offers 3.1 mA/cm² above the band gap of 2.80 eV, of which a film 500 nm thick on a mirror, with no reflection at its front, absorbs 0.8. With only the radiative loss of a perfect absorber with that gap, a film's efficiency would be 1.8%.", "The order of its spins splits polarisations that the given structure makes alike, so the spread of the onsets is unsure, and the birefringence may owe something to that order."]}, "run_times": {"this_property": ["HSE06 single point with band energies (24 atoms, 12 k-points, bands at 7 k-points, spin-polarised): 3.8 min on 16 vCPUs (AMD EPYC).", "r²SCAN+rVV10 single point with independent-particle optics, 2 runs (24 atoms, 72 k-points, spin-polarised): 53 s (1 k-point for the optics, 102 empty bands) and 37 min (168 empty bands) on 16 vCPUs (AMD EPYC).", "Together these used 11 vCPU-hours."]}}